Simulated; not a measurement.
{"formula": "Ti2Pd3Cu2", "space_group": "C2/m", "property": "optical response and colour of a metal", "method": {"name": "r²SCAN", "program": "dft", "known_error": "In our tests on 21 metals, its reflectance near 633 nm missed the measured one by 4 percentage points in the median, but by 19 to 28 in copper, TiN and AuAl₂, and in an earlier test by 38 in VN."}, "notes": ["The spectrum is that of independent particles, without local fields or spin–orbit coupling. The free electrons' damping isn't calculated, but taken as 0.1 eV. The transitions between bands are smeared by 0.1 eV, and their lifetimes, which would smooth peaks and dips, are left out.", "A reflectance is a flat surface's at normal incidence, and the colour is that of its mirror reflection in daylight. They and ε are means over polarisations. The film is free-standing and has that mean ε, and the sunlight is AM1.5G. The sphere is far smaller than the wavelength, and a value for a range is a mean over photon energy. The dip is the lowest clear local minimum from 390 to 750 nm, and its place is only rough.", "r²SCAN puts the filled d bands of Cu too high, so any transitions from them begin too low, in a true metal by some tenths of an eV.", "The lowest plasmon is taken as the first energy at which ε₁ rises through zero with an ε₂ under 2, or under 5 if that zero is sharp. The strongest peak of energy loss can lie far higher. Over 8 eV ε₁ often grazes zero, so the plasmon can be many eV wide, and another zero could have counted. Its energy hasn't been tested against measurement."], "structure": {"cell": {"a": 8.727, "b": 3.736, "c": 6.082, "beta": 95.02}, "sites": [["Ti", "4i", 0.4202, 0, 0.2742], ["Pd", "2a", 0, 0, 0], ["Pd", "4i", 0.2882, 0, 0.8377], ["Cu", "4i", 0.1363, 0, 0.4337]], "relaxed_in": "r²SCAN", "starting_structure": "a calculated one from the Alexandria database"}, "values": {"unscreened_plasma_energy_of_free_electrons_eV": 2.85, "least_unscreened_plasma_energy_over_polarisations_eV": 2.34, "polarisation_of_plasmon_and_onset": "in the direction in which the crystal conducts best", "lowest_plasmon_eV": 10.9, "interband_onset_eV": null, "reflectance_percent": {"450 nm": 52, "550 nm": 55, "633 nm": 54, "650 nm": 54}, "permittivity_at_633_nm": {"ε1": 9.5, "ε2": 26}, "dip_in_reflectance": {"wavelength_nm": 460, "reflectance_percent": 52}, "interband_ε2": {"0.5 eV": 51, "0.75 eV": 38, "1 eV": 37, "1.25 eV": 32, "1.5 eV": 29, "2 eV": 26, "3 eV": 23, "5 eV": 7.7}, "colour_CIELAB": {"L*": 79, "a*": -1, "b*": 2, "C*": 2}, "sunlight_absorbed_by_an_opaque_piece_percent": 43, "daylight_through_a_10_nm_film_percent": 17, "width_of_hyperbolic_range_eV": 0.0, "absorption_of_a_small_sphere_in_water_um2_per_um3": {"400 to 700 nm": 9.9, "700 to 1350 nm": 3.9}, "mean_interband_ε2_from_800_to_2500_nm": 36}, "ground_state": {"method": "r²SCAN", "program": "dft", "energy_above_hull_meV_per_atom": 50, "magnetic_order": "none"}, "notes_on_the_results": {"notes": ["The free electrons' plasma energy is 2.85 eV (3.3 along b, 2.9 nearly perpendicular to the ab plane and 2.3 at 8° from a). The plasmon is given for light polarised in the direction in which the crystal conducts best. That polarisation's ε₁ first rises through zero at 0.34 eV, but with an ε₂ of 99 that is too damped to count as a plasmon. The lowest zero that is sharp, or has little loss, is the plasmon at 10.90 eV.", "Up to 8 eV, the mean ε₂ of the transitions between bands has a local peak of 53 at 0.4 eV. For light polarised in the direction in which the crystal conducts best, the ε₂ of the transitions between bands is already over 1 at 0.3 eV, the lowest energy that is looked at, so no onset is given. A clear window, in which it stays under 1 just above the plasmon, is looked for only where the plasmon lies under 5 eV.", "The absorption of a small sphere of it in water has no strong, clear peak between 0.5 and 5 eV, but rises to 65 μm² per μm³ by 5 eV. The sphere's plasmon needs ε₁ near −3.5 and a small ε₂.", "From 0.98 eV to 1.63 eV, ε₁ is negative for one polarisation and positive for another, and that is the widest of several such stretches. But to count as hyperbolic it has to be larger in size than ε₂ in both, and no such range is 0.05 eV wide. Within that stretch it comes nearest at 1.48 eV, where ε is −2.6 + 29i along b and 18 + 33i at 3° from a."]}, "run_times": {"this_property": ["r²SCAN single point with independent-particle optics (7 atoms, 576 k-points, 116 bands, k·p interpolation between the k-points): 2.1 min on 4 vCPUs (AMD EPYC)."]}}